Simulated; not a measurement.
{"formula": "Gd2US5", "space_group": "Pnma", "property": "surface energy and band edges", "of": {"face": "(1 0 0)", "termination": "half a plane of S, with U at 0.12 Å beneath it as cut"}, "method": {"name": "r²SCAN on a slab", "program": "dft", "known_error": "Magnets with a gap are untested, and on ten faces of other crystals ionisation energies were on average 0.8 eV too low in r²SCAN and 0.4 eV off in HSE06, and up to 1.7 and 1.1 too low."}, "notes": ["The slab was started in the crystal's magnetic order, and no other was tried at the face.", "Its f electrons can settle in other orbitals than the crystal's, which isn't checked directly. In our tests that moved a metal's surface energy by about 0.1 J/m², and made an oxide's far too high.", "The moments are sizes, for each element's outermost atoms, however deep those lie. Each is within a sphere whose radius is about 0.4 of its atom's shortest bond, so a change in that bond at the face changes the value by that alone.", "The cut leaves half of one plane on each side, and a face that ends in a whole plane can have very different values.", "The cut breaks 10.1 U–S (2.75 to 2.83 Å) and 6.7 Gd–S (2.90 Å) bonds per nm², for the two new faces together.", "The slab's atoms weren't shaken in DFT, so any distortion that orders the orbitals at the face may have been missed. In our tests with a U on six faces whose ions have a choice of orbitals, shaking lowered two surface energies, by 12 and 23%.", "The slab is bare and stoichiometric. A learned potential (PET-OMat, with Tb for Gd) chose its cut and starting positions, from which r²SCAN relaxed it, with its middle held. A reconstruction may have been missed.", "The remaining notes are on the crystal's structure and ground state.", "A partly filled 5f shell has several states in r²SCAN, and a calculation can end in one that is up to 0.1 eV per atom above the lowest, with another gap and another ranking of the magnetic orders.", "The ground state's moments on uranium are the spins alone, without the orbital moments that spin–orbit coupling brings. The real moments on uranium, and their order, may be quite different, or they may vanish.", "r²SCAN puts the filled 5f levels of uranium too high and the empty ones too low, so the real gap may be much wider than r²SCAN's.", "With spin–orbit coupling a gap in r²SCAN is usually too narrow, so it needn't be nearer the real one than the gap without.", "r²SCAN can choose the wrong magnetic order, or give one to a crystal that really has none."], "caution": "Some of these results are doubtful; see the notes after them.", "values": {"surface_energy_J_per_m2": 0.88, "ionisation_energy_eV": 3.95, "electron_affinity_eV": 3.7, "gap_at_face_eV": 0.25, "tensile_surface_stress_averaged_over_directions_N_per_m": 0.2, "outer_atoms_move_out_from_slab_middle_A": {"S": -0.18}, "moment_within_spheres_of_topmost_atoms_μB": {"U": 1.88, "Gd": 6.98}, "their_moment_within_spheres_in_the_crystal_μB": {"U": 1.85, "Gd": 6.99}}, "structure": {"cell": {"a": 11.763, "b": 8.013, "c": 7.449}, "sites": [["Gd", "8d", 0.1784, 0.0011, 0.0153], ["U", "4c", 0.489, 0.25, 0.0768], ["S", "4c", 0.2164, 0.25, 0.2973], ["S", "4c", 0.3149, 0.25, 0.8264], ["S", "4c", 0.4996, 0.25, 0.4604], ["S", "8d", 0.0998, 0.0436, 0.6601]], "relaxed_in": "r²SCAN", "starting_structure": "a calculated one from the Materials Project", "slab": {"atoms": 64, "thickness_A": 23.5, "surface_cell": {"a": 7.45, "b": 8.01, "gamma": 90.0}}}, "ground_state": {"method": "r²SCAN", "program": "dft", "energy_above_hull_meV_per_atom": 0, "magnetic_order": "ferrimagnetic", "kind_of_order_is_decided_in_this_method": false}, "notes_on_the_results": {"notes": ["A calculation of the band edges in HSE06 failed.", "The final run, on a finer mesh than the relaxation's, leaves forces of up to 0.11 eV/Å, so the moves are rough.", "The values leave out spin–orbit coupling, which takes the crystal's gap from 0.25 to 0.00 eV, and can move both band edges. If it inverts the bands, the real face may have states that cross the gap.", "Another cut of this face, which the learned potential puts about as low or lower, wasn't calculated to the end or failed a check.", "The remaining notes are on the crystal's structure and ground state.", "The magnetic order is undecided, since the lowest states are too close to rank with confidence.", "The gap depends on the order: in r²SCAN and on the same k-points, another state, with opposed spins and no net moment, has a gap that is 0.13 eV wider."]}, "run_times": {"this_property": ["The learned potential PET-OMat, first guess at the structure, which DFT may not use (32 atoms): 9 s on 4 vCPUs (AMD EPYC).", "The learned potential PET-OMat, screening and relaxations of candidate slabs, 4 runs: from 69 s (at most 96 atoms, 1 face) to 7.8 min (at most 96 atoms, 13 faces) on 16 vCPUs (AMD EPYC), summing to 13 min.", "r²SCAN relaxation in a fixed cell, 8 runs (spin-polarised, cell with vacuum): from 4.8 min (32 atoms, 9 k-points, 7 steps) to 27 min (96 atoms, 6 k-points, 6 steps) on 16 vCPUs, summing to 93 min.", "r²SCAN single point, 14 runs (spin-polarised): from 68 s (32 atoms, 60 k-points) to 14 min (64 atoms, 16 k-points, cell with vacuum) on 16 vCPUs (Intel Xeon), summing to 81 min.", "r²SCAN single point with band energies, 6 runs (spin-polarised): from 55 s (32 atoms, 18 k-points, bands at 1 k-point) to 23 min (96 atoms, 8 k-points, bands at 17 k-points, cell with vacuum) on 16 vCPUs (Intel Xeon), summing to 67 min.", "HSE06 single point, 2 runs (32 atoms, 18 k-points, spin-polarised): 23 to 27 min each on 32 vCPUs (Intel Xeon).", "PBEsol+U single point, 2 runs (32 atoms, 4 k-points, spin-polarised): 1.7 to 3.0 min each on 4 vCPUs (AMD EPYC).", "PBEsol+U search for the lowest filling of the orbitals (32 atoms, 4 k-points, spin-polarised, light settings): 6.3 min on 4 vCPUs (AMD EPYC).", "HSE06 single point, with its SCF unconverged, 4 runs (64 atoms, spin-polarised, cell with vacuum): from 45 min (4 k-points) to 84 min (6 k-points) on 32 vCPUs (Intel Xeon), summing to 3.9 h.", "HSE06 single point, with its SCF unconverged, 2 runs (32 atoms, 6 k-points, spin-polarised, cell with vacuum): 11 to 14 min each on 16 vCPUs (Intel Xeon).", "Together these used 227 vCPU-hours.", "These runs were for 4 cuts of its faces together."]}}